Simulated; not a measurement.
{"film": "amorphous In–Zn oxide (In:Zn = 1:5)", "defect": "one F in place of an O", "series": "F atoms in place of O in amorphous In–Zn oxide (In:Zn = 1:5), from site to site", "method": "Plane-wave PAW DFT in our DFT code, at the one k-point (¼, ¼, ¼) and at the film's own fixed lattice. r²SCAN found the structures, with the middle of a smooth cutoff at 330 eV in the searches and then at 540 eV. HSE06, DD-PBE0 and HISS are single points at those structures, at 510 eV. DD-PBE0 has 1/ε∞ = 0.253 of exact exchange, by the film's calculated ε∞, and HISS is a double range-separated hybrid. An even number of electrons was relaxed without spin, and then tested for a lower magnetic state in r²SCAN, but not in the hybrids. \"HSE06, relaxed\" is no single point, but has each structure converged again in HSE06. At each charge DFT relaxed starting structures about the site. Where a first round of those gave a form of the wanted sort, with an even number of electrons, a learned potential proposed more. The lowest form of that sort was taken, which needn't be the lowest in the cell. Where hops were searched, it then settled, step by step, into any lower minimum that it reaches with its charge kept, either over less than 0.2 eV or, if that minimum is no hop away, by a way no higher than its lowest hop. The film wasn't annealed about it. At +1 it's the ion F⁻ at the chosen O's site, or within 2.5 Å of it. At −1, r²SCAN searched for a form that traps two further electrons on metals, of which one lies within 4.2 Å of that site or of the ion. Where there is none, or the level (+1/−1) lies over the conduction edge, it's a shallow donor as far as this search shows, and any such trap is at most metastable. Its starts had the ion at or beside its site, so that form and level are for an ion that has had no time to diffuse away. Parting into a neutral vacancy and a distant ion is often lower, and is estimated apart, where both were calculated. That adds the vacancy's formation energy to that of the added ion that is its cell's lowest in r²SCAN, with no interaction or barrier. Charge 0 wasn't searched, since all three traps of one electron that we tested gave it to the band in a larger cell. A formation energy has the Fermi level at the same method's conduction edge, counts F from ½F₂ and O from ½O₂ at rest, and has Kumagai and Oba's correction for a charge's images. A level (q/q′) is the Fermi level at which those charges' lowest forms tie. Unless they say otherwise, levels are counted from the same method's conduction edge in the perfect cell, with its atoms at rest, so a positive one is in the band. The valence edge is that cell's highest filled level, and a level under it means that the holes would rather be in the band. Two charges' forms may lie at different places, and what is calculated from both then includes the energy of that move. The edges are from a 2×2×2 mesh through Γ. Electrons that spread over more than a quarter of the atoms are the band's, and give no value. Atoms' charges and spins, lengths and harmonic wavenumbers are r²SCAN's, the last with all but the defect's own atoms held. A free energy adds the ideal gases, those atoms' modes and an O₂'s spin states, less the chosen O's three modes for each O of the film that those atoms include or replace, and no other change in the film's vibrations or edges. To see whether the glass itself had relaxed, each of r²SCAN's forms was undone and relaxed, which can miss a gain. A form one hop away wasn't, and may include one. It's the end of a hop that was recorded, and others may end lower. In, Ga and Zn count as bonded to O, F or N within 2.65, 2.35 and 2.5 Å, and to Cl within 0.35 more. Two anions are bonded within 2.1 Å, or 2.3 with Cl. A metal's count of O leaves out an added O₂. Its bond to O is broken or made if it passes that length by 0.15 Å on both sides. Coordinates are in Å from the middle of the defect's anions, or from the O that has most of a lone hole, as are a form's distances to the chosen site and to other forms. The film's change leaves out any atom that is added or taken out, with its bonds.", "film's_making": "The film is modelled by 6 cubic, periodic and stoichiometric cells of 150 atoms, with no surface and no hydrogen of their own. A learned potential cooled each from a melt, at 30 K/ps from 1,900 to 700 K, at no pressure. Most compositions were cooled more slowly, but those like this one then tend to crystallise. 2 more of this film's cells were dropped for beginning to crystallise. r²SCAN relaxed the cells to zero pressure, though a cube keeps a shear stress of about 1 GPa, and aged them: it put a vacancy (neutral, and +2) or a proton at each O, or a hydride beside each metal atom, relaxed, undid that and relaxed again, and kept any form that was over 0.04 eV lower with no O–O or metal–metal bond. A wider search can still find lower ones. A sputtered or ALD film isn't made so, and its structure may differ.", "known_errors": "At 30 sites of ten such defects in three compositions, r²SCAN's search was repeated with up to twice the starts and other random shakes. Of their 55 forms, 51 kept their energy within 0.05 eV. The other four differed by 0.3 to 0.5 eV (20 to 35% of r²SCAN's mean gap), two each way, so a search can miss a lower form. The two that fell were among the five traps beside F or Cl, so the level (+1/−1) may well be too high, there by 0.15 eV. In cells four times as large, relaxed again in r²SCAN at the lower cutoff and with no new search, 55 formation energies moved by 0.13 eV, and 39 levels by 0.12 (root mean squares; both about 9% of that gap). Those of charged added O, of two holes and of two trapped electrons moved by up to 0.5. At the same structures, 16 r²SCAN levels differed in VASP by 0.04 eV, and 47 formation energies by 0.08 (root mean squares; 3 and 6% of that gap). From each method's conduction edge, 27 two-electron levels of added O, and of N, F or Cl in an O's place, lay on average 0.60 eV higher in r²SCAN than in the RPA with G₀W₀'s edge, and 0.42 higher in HSE06 (20 and 14% of G₀W₀'s gap). DD-PBE0's and HISS's differed from the RPA's by 2 and 4% of it (root mean squares).", "lab_check": "No energy or level of this defect in an amorphous film was compared with a measurement, so those and their trends with composition are unchecked. In crystals, the enthalpies of making ZnF₂ and GaF₃ from their metals' oxides and F₂, with O₂ given off, were compared with measured ones, at 298 K and with r²SCAN's harmonic modes. HSE06's were 2.5% off (0.05 eV for each F; a root mean square), within our bar of 0.2 eV, r²SCAN's and DD-PBE0's 3%, and HISS's 6%. In crystalline In₂O₃ and ZnO, r²SCAN's search found no form that traps further electrons. That agrees with measured films of In₂O₃ and (Mg,Zn)O, in which F is a shallow donor, though most of their F gives no carrier. HSE06's gap of amorphous InGaZnO₄ is 21% under measured ones, and DD-PBE0's and HISS's are 8 to 9% over.", "cell": {"atoms": "In12 Zn60 O78", "side_Å": 12.29, "film's_density_g/cm³": 5.92}, "site": "cell 4, site 113 (Zn4), an O that was chosen at random, apart from its cell's others", "that_O_in_the_perfect_film": {"its_metals_(and_how_many_O_each_has)": "Zn at 1.94 Å (4 O), Zn at 1.94 Å (4 O), Zn at 2.03 Å (4 O), Zn at 2.14 Å (5 O)", "Bader_charge_e": -1.3, "electron's_potential_energy_over_the_mean_at_O_eV": 0.49, "atoms_within_3.5_Å_of_it_xyz": "O 0.00 0.00 0.00; Zn 1.62 0.76 0.74; Zn 0.19 -0.16 -1.93; Zn -1.28 1.50 -0.49; Zn -1.77 -0.95 0.76; O -2.66 0.04 -0.65; O -0.67 -2.62 1.03; O -1.46 -0.01 2.54; In 0.27 -1.24 2.64; O 1.20 0.72 2.62; O -0.87 -1.72 -2.38; O -0.91 1.74 -2.35; O 3.05 -0.52 0.31; O 1.62 2.66 0.08; O -1.44 2.73 0.96; O 1.79 0.53 -2.65; Zn -0.52 -3.18 -1.11; Zn 2.40 2.00 -1.57"}, "cell's_gap_eV": {"r²SCAN": 0.86, "HSE06": 1.97, "DD-PBE0": 2.69, "HISS": 2.86, "HSE06, relaxed": 2.02}, "calculated_static_permittivity_in_the_correction": 12.1, "charges": [{"charge": "+1", "starting_structures": "25", "it_is": "a fluoride ion", "its_anions": [{"atom": "F", "its_metals_(and_how_many_O_each_has)": "Zn at 2.05 Å (3 O), Zn at 2.07 Å (3 O), Zn at 2.16 Å (3 O)", "Bader_charge_e": -0.81}], "from_the_chosen_site_Å": 0.18, "film's_change": {"furthest_move": "Zn by 0.31 Å"}, "atoms_within_3.5_Å_xyz": "F 0.00 0.00 0.00; Zn 1.67 0.78 0.91; Zn -0.03 -0.14 -2.06; Zn -1.56 1.44 -0.43; Zn -2.10 -1.23 0.98; O -2.72 -0.13 -0.47; O 1.03 0.63 2.69; O -1.12 1.61 -2.26; O 1.50 2.59 0.18; O -0.79 -2.66 1.13; O 2.93 -0.59 0.41; O -0.99 -1.78 -2.27; O -1.61 -0.12 2.59; In 0.12 -1.34 2.78; O 1.65 0.51 -2.57; O -1.57 2.62 1.03; Zn 2.28 1.96 -1.48", "its_own_atoms'_wavenumbers_cm⁻¹": [352, 252, 209], "formation_energy_eV": {"r²SCAN": -1.78, "HSE06": -1.59, "DD-PBE0": -1.28, "HISS": -1.34, "HSE06, relaxed": -1.57}, "of_which_the_images'_correction_in_r²SCAN_eV": 0.13, "to_add_for_a_free_energy_eV": {"against": "1 bar of F₂ and 0.2 bar of O₂", "100 °C": -0.07, "250 °C": -0.1, "400 °C": -0.13}}, {"charge": "−1", "starting_structures": "44, of which 34 shared their charge with a band, or had no bond to hold it", "it_is": "a fluoride ion, with two electrons trapped near it", "its_anions": [{"atom": "F", "its_metals_(and_how_many_O_each_has)": "Zn at 2.03 Å (3 O), Zn at 2.05 Å (3 O), Zn at 2.11 Å (3 O)", "Bader_charge_e": -0.81}], "trapped_electrons": {"of_the_highest_filled_level": "In with 4 O has 19% (and gains 0.63 e), Zn with 3 O has 15% (and gains 0.35 e)", "closest_of_those_metals": "In–Zn at 2.56 Å, against 2.79 in the perfect film"}, "from_the_chosen_site_Å": 0.27, "film's_change": {"furthest_move": "O by 1.55 Å", "move_over_0.5_Å": "1 O", "bonds_broken": "1 In–O and 1 Zn–O", "bonds_made": "1 In–O"}, "atoms_within_3.5_Å_xyz": "F 0.00 0.00 0.00; Zn -0.08 -0.23 -2.02; Zn 1.60 0.74 1.05; Zn -1.61 1.33 -0.32; O -2.68 -0.31 -0.32; Zn -2.05 -1.27 1.25; O 1.46 2.53 0.26; O -1.25 1.52 -2.18; O 0.91 0.51 2.80; O 1.55 0.53 -2.52; O 2.93 -0.53 0.52; O -1.01 -1.88 -2.29; In -0.02 -1.50 2.79; Zn 2.24 1.87 -1.37; O -1.63 2.62 1.05; O -1.79 0.05 2.74", "its_own_atoms'_wavenumbers_cm⁻¹": [372, 261, 205], "trapped_electrons'_Kohn–Sham_level_from_the_conduction_edge_eV": {"r²SCAN": 0.08, "HSE06": -0.45, "DD-PBE0": -1.12, "HISS": -0.87, "HSE06, relaxed": -0.56}, "formation_energy_eV": {"r²SCAN": 0.27, "HSE06": 0.0, "DD-PBE0": -0.32, "HISS": -0.47, "HSE06, relaxed": -0.03}, "of_which_the_images'_correction_in_r²SCAN_eV": 0.11, "to_add_for_a_free_energy_eV": {"against": "1 bar of F₂ and 0.2 bar of O₂", "100 °C": -0.07}}], "between_the_charges'_forms_in_r²SCAN_Å": {"+1 and −1": 0.1}, "levels_from_the_conduction_edge_eV": {"(+1/−1)": {"r²SCAN": 1.02, "HSE06": 0.79, "DD-PBE0": 0.48, "HISS": 0.44, "HSE06, relaxed": 0.77}}, "stablest_of_these_charges_at_the_conduction_edge,_before_any_hop": {"r²SCAN": "+1", "HSE06": "+1", "DD-PBE0": "+1", "HISS": "+1", "HSE06, relaxed": "+1"}, "those_methods_agree_on_it": true, "formation_energy_of_this_site's_bare_vacancy,_before_any_settling_elsewhere,_by_charge_eV": {"+2": {"r²SCAN": 2.26, "HSE06": 2.43, "DD-PBE0": 3.07, "HISS": 3.25, "HSE06, relaxed": 2.5}, "0": {"r²SCAN": 3.36, "HSE06": 3.19, "DD-PBE0": 3.21, "HISS": 3.64, "HSE06, relaxed": 3.18}}, "energy_of_filling_it_from_½F₂,_with_electrons_at_the_conduction_edge_eV": {"from charge 0 to +1": {"r²SCAN": -5.14, "HSE06": -4.78, "DD-PBE0": -4.5, "HISS": -4.99, "HSE06, relaxed": -4.75}, "from charge +2 to +1": {"r²SCAN": -4.04, "HSE06": -4.02, "DD-PBE0": -4.35, "HISS": -4.59, "HSE06, relaxed": -4.07}}, "if_it_parts_into_that_vacancy_and_a_distant_ion": {"added_ions_compared_in_this_cell": 2, "formation_energy_of_the_lowest_at_−1_eV": {"r²SCAN": -3.25, "HSE06": -3.25, "DD-PBE0": -3.59, "HISS": -4.07, "HSE06, relaxed": -3.27}, "its_sum_with_the_neutral_vacancy's_eV": {"r²SCAN": 0.11, "HSE06": -0.06, "DD-PBE0": -0.38, "HISS": -0.42, "HSE06, relaxed": -0.1}, "that_sum_over_the_searched_form_at_−1_eV": {"r²SCAN": -0.16, "HSE06": -0.06, "DD-PBE0": -0.06, "HISS": 0.05, "HSE06, relaxed": -0.06}, "level_(+1/−1)_with_that_sum,_from_the_conduction_edge_eV": {"r²SCAN": 0.94, "HSE06": 0.76, "DD-PBE0": 0.45, "HISS": 0.46, "HSE06, relaxed": 0.74}, "note": "The bare vacancy is shallow in r²SCAN, so the band may take its electrons."}, "notes": ["At charge −1, in r²SCAN, the highest filled level lies over the conduction edge or within 0.3 eV of it, so in a larger cell the band may take its electrons.", "In r²SCAN, HSE06, DD-PBE0, HISS and relaxed HSE06 it's a shallow donor here, unless the ion can leave its site behind, and this form at −1 is at most metastable."], "note_on_the_runs": "A run of rough relaxations has up to four, with the time of all and the steps of the longest.", "run_times": ["rough r²SCAN relaxations of a search, in our DFT code, 23 runs (150 atoms): 80 to 1,463 s each on 4 vCPUs (AMD EPYC, Intel Xeon).", "relaxations with a learned potential, and not DFT (150 atoms): 5 s on one shared H100.", "r²SCAN relaxation and single point, in our DFT code, 2 runs (150 atoms): 170 to 231 s each on 8 vCPUs (AMD EPYC).", "single points in HSE06, DD-PBE0, HISS, with the search for lower states, in our DFT code, 2 runs (150 atoms): 43 to 51 s each on one H100.", "HSE06 relaxation and single point, in our DFT code, 2 runs (150 atoms): 21 to 22 s each on one H100.", "r²SCAN force constants by finite differences, in our DFT code, 3 runs (150 atoms): 194 to 368 s each on 8 vCPUs (AMD EPYC, Intel Xeon).", "the molecule F₂ in each method, with its modes, in our DFT code (2 atoms): 143 s on 8 vCPUs (AMD EPYC).", "the molecule O₂ in each method, in our DFT code (2 atoms): 44 s on one H200.", "rough r²SCAN relaxations of a search, in our DFT code (150 atoms): 9 s on one H200.", "r²SCAN relaxation and single point, in our DFT code (150 atoms): 10 s on one H200.", "single points in HSE06, DD-PBE0, HISS, with the search for lower states, in our DFT code (150 atoms): 34 s on one H200.", "HSE06 relaxation and single point, in our DFT code (150 atoms): 20 s on one H200.", "single points in r²SCAN, HSE06, DD-PBE0, HISS, with the search for lower states, in our DFT code (150 atoms): 89 s on one H200.", "single points in HSE06, with the search for lower states, in our DFT code (150 atoms): 38 s on one H200."]}